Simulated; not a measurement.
{"formula": "Ba3SnTeS4", "space_group": "Cmcm", "property": "point defect", "of": {"defect": "Sb on Sn's site"}, "method": {"name": "HSE06 supercell at one k-point, with the atoms held where r²SCAN+rVV10 left them after a search in PBEsol, and corrected for its size", "program": "VASP 6.6.1, with our DFT code for the band gap and the permittivities, and pydefect 0.10.1 for the correction"}, "notes": ["Charges from +1 to −1 were calculated, in a supercell of 54 atoms whose images lie 9.8 Å apart. There, at one mean-value k-point, away from Γ, VASP relaxed eleven defect structures with PBEsol, and then, with r²SCAN+rVV10, the best at each charge that the defect held. A relaxation stops, often at its first step in the second functional, once it is predicted to gain under 4 meV more in the first or 8 meV in the second, and that gain is counted. One that runs out of steps may have up to 50 meV left. The size correction (after Kumagai and Oba) uses a static permittivity of 13 to 27 by axis.", "Only the nearest neighbours are listed, so longer bonds may be left out.", "The remaining notes are on the crystal's structure and ground state.", "The gap in r²SCAN+rVV10 is typically 20 to 30% too narrow, by our tests.", "With spin–orbit coupling a gap in r²SCAN+rVV10 is usually too narrow, so it needn't be nearer the real one than the gap without."], "caution": "Some of these results are doubtful; see the notes after them.", "values": {"host_band_gap_eV": 2.76, "stable_charges": [1, -1], "further_charges_may_be_stable": true, "transition_levels": [{"charges": "+1/-1", "above_valence_band_eV": 1.65, "below_conduction_band_eV": 1.11}]}, "structure": {"cell": {"a": 6.968, "b": 16.442, "c": 9.795}, "sites": [["Ba", "4c", 0, 0.0498, 0.25], ["Ba", "8f", 0, 0.3456, 0.0164], ["Sn", "4c", 0, 0.8162, 0.25], ["Te", "4c", 0, 0.504, 0.25], ["S", "8f", 0, 0.1068, 0.5475], ["S", "8g", 0.2264, 0.2313, 0.25]], "relaxed_in": "r²SCAN+rVV10", "starting_structure": "a calculated one from the Open Quantum Materials Database"}, "ground_state": {"method": "r²SCAN+rVV10", "program": "our DFT code", "energy_above_hull_meV_per_atom": 10, "magnetic_order": "none"}, "notes_on_the_results": {"notes": ["VASP then ran HSE06 on three of the defect's structures and on the perfect cell, with the atoms held. Those are the states that were stable in r²SCAN or might become so, and the hybrid hasn't tested any other charge. The valence-band top is the perfect cell's highest level, moved by r²SCAN's step from its k-point to the true top, and the gap of 2.8 eV is HSE06's by our DFT code. These values leave out spin–orbit coupling, which narrows the ground state's gap by 0.13 eV.", "As the Fermi level rises through the gap, the defect's charge goes from +1 to −1. (+1/−1) lies 1.65 eV above the valence-band top and 1.11 eV below the conduction-band bottom. It takes more than one electron at once, but there the charge 0 lies 0.07 eV higher, so near that a negative U isn't shown.", "Counting from the valence-band top, the study from r²SCAN+rVV10's energies, in the same gap, has (+1/−1) at 1.55 eV.", "At a charge of +1, it has 4 S at 2.32 Å, where Sn had 4 S at 2.36 Å. At a charge of −1, it has 4 S at 2.48 to 2.59 Å, where Sn had 4 S at 2.36 Å, and lies 0.5 Å off the site, and one S atom has moved 0.9 Å off its site.", "HSE06 often makes so wide a gap too narrow, by a few tenths of an eV or, in the widest, by over 2 eV, so levels may lie further from one edge or both than is given, and one just inside the true gap may be missed."], "on_the_method": {"known_error": "Twenty donors' levels were 0.13 eV from measured ones on average, but the eight deeper than 0.1 eV were 0.3 off and the worst 1.2."}}, "run_times": {"this_property": ["Our DFT code, r²SCAN single point, 2 runs (18 atoms): 21 s (72 k-points) and 22 s (24 k-points) on 4 vCPUs (AMD EPYC).", "Our DFT code, r²SCAN single point with band energies (18 atoms, 24 k-points, bands at 49 k-points): 18 s on 16 vCPUs (AMD EPYC).", "Our DFT code, r²SCAN single point with band energies (18 atoms, 24 k-points, bands at 8 k-points): 21 s on 4 vCPUs (AMD EPYC).", "Our DFT code, HSE06 single point (18 atoms, 32 k-points): 1.9 min on 32 vCPUs (Intel Xeon).", "Our DFT code, r²SCAN single point with band energies (18 atoms, 45 k-points, bands at 4 k-points): 22 s on 4 vCPUs (Intel Xeon).", "Our DFT code, r²SCAN DFPT Γ-point phonons, permittivity and Born charges with their ground state (18 atoms, 36 k-points, further k-points of its own for the field's response): 56 s on 16 vCPUs (AMD EPYC).", "Our DFT code, r²SCAN DFPT Γ-point phonons with their ground state (18 atoms, 120 k-points): 73 s on 16 vCPUs (AMD EPYC).", "pydefect, finite-size charge corrections, 12 runs: 3 s each on 4 vCPUs, summing to 36 s.", "Its runs, timed or not, include those on the perfect crystal, and the semilocal search for the defect's structures."]}}